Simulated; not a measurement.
{"formula": "Sr2ScMoO6", "space_group": "C2/m", "property": "altermagnetism and spin splitting", "method": {"name": "r²SCAN+U (U = 2.7 eV on Mo)", "program": "dft", "known_error": "Its classing of a given order agreed with a second analysis for all 137 antiferromagnets in our tests, so it is as sure as the calculated order and structure."}, "notes": ["In the calculated order, spins are opposed in half of the Mo–Mo pairs at 5.65 Å and in all at 5.71 Å. The real crystal's pattern can be another.", "The remaining notes are on the crystal's structure and ground state.", "The gap in r²SCAN+U may be too narrow, but a U on Mo or W can also open a gap in a crystal that is really a metal.", "r²SCAN+U can choose the wrong magnetic order, or give one to a crystal that really has none.", "A U can give moments to a compound with one d electron that really has none, as it does the metal SrVO₃, and VO₂, whose ions really pair."], "caution": "The crystal's structure or ground state is in some doubt; see the notes after the results.", "values": {"is_altermagnet": false, "largest_spin_moment_within_a_sphere_μB": 0.51}, "structure": {"cell": {"a": 9.751, "b": 5.711, "c": 5.735, "beta": 126.01}, "sites": [["Sr", "4i", 0.2494, 0, 0.7417], ["Sc", "2a", 0, 0, 0], ["Mo", "2d", 0, 0.5, 0.5], ["O", "4i", 0.263, 0, 0.2002], ["O", "8j", 0.0342, 0.2542, 0.289]], "relaxed_in": "r²SCAN+U (U = 2.7 eV on Mo)", "starting_structure": "a calculated one from the Alexandria database"}, "ground_state": {"method": "r²SCAN+U", "program": "dft", "energy_above_hull_meV_per_atom": 0, "magnetic_order": "antiferromagnetic"}, "notes_on_the_results": {"notes": ["It isn't an altermagnet, since a translation takes one spin's atoms to the other's, which makes the two spins' bands the same at every k-point. None of the orders that were searched is one.", "The remaining notes are on the crystal's structure and ground state.", "In its magnetic order, a distortion strains the crystal by up to 0.3% and shifts atoms by up to 0.06 Å, which is averaged out in the structure that is given."]}}